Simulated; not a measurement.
{"formula": "Fe3ZnSb12", "space_group": "R-3", "property": "magnetic moments under pressure", "method": {"name": "r²SCAN, from cells of slightly less and more volume with the shape and atoms relaxed, at 0 K", "program": "dft", "known_error": "In our tests of r²SCAN on three strongly magnetic metals, the net moment's fall with pressure was within 12% of the measured one in two of them, but three times too small in YFe₂, and in 29 crystals whose d ln m/d ln V was 1 or more, another meta-GGA found no magnetic order in half, and typically differed by a factor of two in the rest."}, "notes": ["The values leave out spin–orbit coupling.", "The remaining notes are on the crystal's structure and ground state.", "r²SCAN puts the magnetic metals Cr, Fe and Co too low in energy beside many of their compounds, so one that has been made can seem unstable, most of all where that element is among its competing phases.", "r²SCAN can give a metal moments that are too large, or that the real one lacks, and can choose the wrong order."], "caution": "Some of these results are doubtful; see the notes after them.", "values": {"log_moment_slope_with_log_volume": 4.76, "hydrostatic_bulk_modulus_GPa": 52.0}, "structure": {"cell": {"a": 13.139, "c": 8.063}, "sites": [["Fe", "9d", 0.5, 0, 0.5], ["Zn", "3b", 0, 0, 0.5], ["Sb", "18f", 0.0084, 0.1829, 0.3236], ["Sb", "18f", 0.0596, 0.7837, 0.1166]], "relaxed_in": "r²SCAN", "starting_structure": "a calculated one, made by putting other elements into a structure from the Materials Project or the Crystallography Open Database and relaxing it with the learned potential PET-OMat"}, "ground_state": {"method": "r²SCAN", "program": "dft", "energy_above_hull_meV_per_atom": 85, "magnetic_order": "antiferromagnetic"}, "notes_on_the_results": {"notes": ["With 2% less and more volume (steps of 0.02 in ln V), and the shape and atoms relaxed, in the same magnetic order, the pressure changes by +1.11 and −0.97 GPa, which is a bulk modulus of 52.0 GPa. Each 1% of volume changes a by 0.32% and c by 0.35%.", "The integral of the spin density's size, which is 0.40 μB per atom, changes by −9.54% when squeezed and by +9.49% when stretched, so d ln m/d ln V is 4.76.", "Its elastic constants didn't settle whether the structure is mechanically stable, and these results are for it with its symmetry kept."]}, "run_times": {"this_property": ["r²SCAN relaxation in a fixed cell, 5 runs (32 atoms, 108 k-points, spin-polarised): from 2.0 min (4 steps) to 6.1 min (3 steps) on 16 vCPUs, summing to 15 min."]}}